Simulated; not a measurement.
{"material": "Be(0001) on MgF₂(100) (rutile structure)", "family": "metal films on oxides and halides", "design": {"metal": "Be(0001)", "substrate": "MgF2(100)"}, "interface": "Be(0001) on MgF₂(100) (rutile structure)", "metal_structure": "hcp", "model": "A clean film on a clean face, at 0 K. It is strained to a common cell with at least six of its atoms to a layer, and never to a smaller one or a multiple of that, even where the two lattices match, so it usually meets the face at many different sites. The work of adhesion is the work to part them, or twice the metal's surface energy if that is less. The contact angle follows from it by the Young–Dupré equation.", "method": "r²SCAN+rVV10 with PAW at 450 eV, in the DFT code. The learned potential PET-MAD searched for the face's reconstruction and the film's placing, and DFT relaxed the lowest that it found, with the ceramic's lower half held and the film's outer layers rigid. There is no dipole correction. Each material's crystal and surface energy, and an insulator's band edges, were calculated once beforehand, and aren't among this design's timed runs.", "check_against_measurements": {"summary": "The work of adhesion was compared with published wetting, mostly read at second hand (Harding 1970, Ogino 1973, Li 1992, Gladkikh 2015, and others). Nearly all is of liquid drops, whose works were divided by 0.78, the median ratio of the liquids' measured tensions to the calculated surface energies. On 46 pairs, changes were 0.73 J/m² off, against 0.84 for predicting none, but changes of substrate alone were no better than predicting none, and Fe, Co and Ni on silica came out about 1 J/m² too low. So the least change is supported only for a change of metal. A single contact angle, fitted to all pairs, does better, at 0.60. Pairs that reacted in the laboratory were left out, though some are allowed here, such as Ti on MgO. The angle was not scored, and the height and the barrier are unchecked. Three pairs that were found later, on Y₂O₃ and BaTiO₃, were missed by 0.4 to 0.6 J/m², and leave those figures nearly as they are. Only 16 of the listed crystals were compared, so the rest are unchecked, as are films of Sb, Bi and compounds.", "properties": {"work of adhesion": {"bar": "missed, with an error in a change of 0.73 J/m² where at most 0.45 was allowed, and 73% of signs right where 80% were needed", "least_change_taken_as_resolved": "0.8 J/m²"}}, "failed": {"a work of adhesion's change between two substrates": "an error in a change of 0.68 J/m², against a bar of 0.45 and 0.60 for predicting no change"}}, "work_of_adhesion_J_per_m2": 0.2, "work_to_part_J_per_m2": 0.2, "work_to_part_before_sides_relax_J_per_m2": 0.2, "work_to_part_by_PET_MAD_J_per_m2": 0.02, "given_back_as_sides_relax_J_per_m2": {"film": 0.0, "ceramic": 0.0}, "contact_angle_degrees": 154, "metal_surface_energy_J_per_m2": 1.99, "ceramic_surface_energy_mean_of_both_faces_J_per_m2": 1.01, "first_layer_above_highest_ceramic_atom_angstrom": 2.99, "first_layer_to_nearest_ceramic_atom": {"Be–F": {"least_angstrom": 3.02, "mean_angstrom": 3.37, "film_atoms": 16, "film_atoms_near_the_least": 7, "near_means_within_angstrom": 0.35}, "Be–Mg": {"least_angstrom": 3.94, "mean_angstrom": 4.23, "film_atoms": 16, "film_atoms_near_the_least": 12, "near_means_within_angstrom": 0.35}}, "in_the_top_angstrom_of_a_cell_of_the_bare_face": "1 F and 1 Mg", "area_angstrom2": 69.9, "film_principal_strains": [0.0186, -0.0298], "angle_as_laid_between_film_shortest_in_plane_bond_and_face_shortest_repeat_degrees": 31.2, "k_mesh": [6, 2, 1], "electron_barrier_with_HSE06_edges_eV": 3.48, "ceramic_HSE06_gap_on_its_mesh_eV": 9.54, "barrier_range_over_the_middle_atoms_eV": 0.03, "barrier_definition": "The bulk's HSE06 conduction edge, lined up on the electrostatic potential at the slab's middle atoms, less the slab's r²SCAN+rVV10 Fermi level. The range is the span of those atoms' line-ups. That span is between single sites of a thin, relaxed slab, and isn't the mean's error. In 173 test designs the innermost atoms alone moved the mean by at most about 0.25 eV.", "bulk_HSE06_and_r2SCAN_edges_seconds_on_16_CPUs": 7, "structure_relaxed_by_PET_MAD": {"cell_angstrom": [[-4.604, 0.0, 0.0], [0.0, -15.191, 0.0], [0.0, 0.0, 28.29]], "elements": ["F", "F", "F", "F", "F", "Mg", "Mg", "Mg", "Mg", "Mg", "F", "F", "F", "F", "F", "F", "F", "F", "F", "F", "Mg", "Mg", "Mg", "Mg", "Mg", "F", "F", "F", "F", "F", "F", "F", "F", "F", "F", "Mg", "Mg", "Mg", "Mg", "Mg", "F", "F", "F", "F", "F", "F", "F", "F", "F", "F", "Mg", "Mg", "Mg", "Mg", "Mg", "F", "F", "F", "F", "F", "Be", "Be", "Be", "Be", "Be", "Be", "Be", "Be", "Be", "Be", "Be", "Be", "Be", "Be", "Be", "Be", "Be", "Be", "Be", "Be", "Be", "Be", "Be", "Be", "Be", "Be", "Be", "Be", "Be", "Be", "Be", "Be", "Be", "Be", "Be", "Be", "Be", "Be", "Be", "Be", "Be", "Be", "Be", "Be", "Be", "Be", "Be", "Be", "Be", "Be", "Be", "Be", "Be", "Be", "Be", "Be", "Be", "Be", "Be", "Be", "Be", "Be", "Be", "Be"], "positions_angstrom": [[-2.977, -12.156, 5.5], [-2.977, -9.118, 5.5], [-2.977, -6.079, 5.5], [-2.977, -3.041, 5.5], [-2.977, -0.003, 5.5], [-2.367, -10.637, 6.459], [-2.367, -7.598, 6.459], [-2.367, -4.56, 6.459], [-2.367, -1.522, 6.459], [-2.367, -13.675, 6.459], [-1.298, -12.155, 7.314], [-1.298, -9.117, 7.314], [-1.298, -6.078, 7.314], [-1.298, -3.04, 7.314], [-1.298, -0.002, 7.314], [-3.661, -10.635, 7.907], [-3.661, -7.597, 7.907], [-3.661, -4.559, 7.907], [-3.661, -1.52, 7.907], [-3.661, -13.673, 7.907], [-4.603, -12.154, 8.783], [-4.603, -9.115, 8.783], [-4.603, -6.077, 8.783], [-4.603, -3.039, 8.783], [-4.603, -0.001, 8.783], [-0.908, -10.634, 9.692], [-0.908, -7.596, 9.692], [-0.908, -4.557, 9.692], [-0.908, -1.519, 9.692], [-0.908, -13.672, 9.692], [-3.228, -12.152, 10.223], [-3.228, -9.115, 10.224], [-3.227, -6.077, 10.222], [-3.228, -3.038, 10.222], [-3.227, -0.0, 10.221], [-2.293, -10.633, 11.096], [-2.294, -7.594, 11.095], [-2.294, -4.558, 11.092], [-2.294, -1.517, 11.091], [-2.294, -13.672, 11.094], [-1.348, -12.155, 11.986], [-1.347, -9.113, 11.986], [-1.348, -6.075, 11.991], [-1.351, -3.037, 11.984], [-1.349, -0.002, 11.99], [-3.583, -10.633, 12.594], [-3.588, -7.593, 12.587], [-3.588, -4.556, 12.586], [-3.588, -1.518, 12.585], [-3.589, -13.673, 12.584], [-0.049, -12.151, 13.429], [-0.049, -9.112, 13.429], [-0.048, -6.072, 13.435], [-0.047, -3.036, 13.419], [-0.047, -0.0, 13.434], [-0.678, -10.632, 14.395], [-0.652, -7.594, 14.413], [-0.658, -4.548, 14.409], [-0.653, -1.523, 14.411], [-0.651, -13.672, 14.413], [-2.449, -3.122, 17.361], [-1.295, -16.411, 17.322], [-2.449, -6.919, 17.358], [-1.295, -5.02, 17.332], [-0.136, -3.121, 17.356], [-3.595, -16.414, 17.342], [-2.448, -10.718, 17.354], [-1.297, -8.816, 17.356], [-0.138, -6.918, 17.342], [-3.594, -5.027, 17.356], [-2.448, -14.517, 17.36], [-1.297, -12.612, 17.351], [-0.139, -10.714, 17.33], [-3.593, -8.821, 17.368], [-0.138, -14.512, 17.35], [-3.592, -12.613, 17.364], [-2.448, -4.439, 19.195], [-1.297, -2.54, 19.191], [-2.448, -8.235, 19.201], [-1.297, -6.339, 19.192], [-0.143, -4.441, 19.189], [-3.596, -2.537, 19.201], [-2.449, -12.032, 19.203], [-1.296, -10.137, 19.189], [-0.142, -8.237, 19.193], [-3.597, -6.337, 19.203], [-2.449, -15.832, 19.196], [-1.297, -13.934, 19.191], [-0.143, -12.034, 19.193], [-3.597, -10.135, 19.198], [-0.143, -15.834, 19.188], [-3.596, -13.931, 19.198], [-2.449, -3.132, 21.005], [-1.298, -16.424, 21.005], [-2.449, -6.93, 21.005], [-1.298, -5.031, 21.005], [-0.146, -3.132, 21.005], [-3.6, -16.424, 21.005], [-2.449, -10.728, 21.005], [-1.298, -8.829, 21.005], [-0.146, -6.93, 21.005], [-3.6, -5.031, 21.005], [-2.449, -14.526, 21.005], [-1.298, -12.627, 21.005], [-0.146, -10.728, 21.005], [-3.6, -8.829, 21.005], [-0.146, -14.526, 21.005], [-3.6, -12.627, 21.005], [-2.449, -4.398, 22.79], [-1.298, -2.499, 22.79], [-2.449, -8.196, 22.79], [-1.298, -6.297, 22.79], [-0.146, -4.398, 22.79], [-3.6, -2.499, 22.79], [-2.449, -11.994, 22.79], [-1.298, -10.095, 22.79], [-0.146, -8.196, 22.79], [-3.6, -6.297, 22.79], [-2.449, -15.792, 22.79], [-1.298, -13.893, 22.79], [-0.146, -11.994, 22.79], [-3.6, -10.095, 22.79], [-0.146, -15.792, 22.79], [-3.6, -13.893, 22.79]]}, "structure_relaxed_by_DFT": {"cell_angstrom": [[-4.604, 0.0, 0.0], [0.0, -15.191, 0.0], [0.0, 0.0, 28.29]], "elements": ["F", "F", "F", "F", "F", "Mg", "Mg", "Mg", "Mg", "Mg", "F", "F", "F", "F", "F", "F", "F", "F", "F", "F", "Mg", "Mg", "Mg", "Mg", "Mg", "F", "F", "F", "F", "F", "F", "F", "F", "F", "F", "Mg", "Mg", "Mg", "Mg", "Mg", "F", "F", "F", "F", "F", "F", "F", "F", "F", "F", "Mg", "Mg", "Mg", "Mg", "Mg", "F", "F", "F", "F", "F", "Be", "Be", "Be", "Be", "Be", "Be", "Be", "Be", "Be", "Be", "Be", "Be", "Be", "Be", "Be", "Be", "Be", "Be", "Be", "Be", "Be", "Be", "Be", "Be", "Be", "Be", "Be", "Be", "Be", "Be", "Be", "Be", "Be", "Be", "Be", "Be", "Be", "Be", "Be", "Be", "Be", "Be", "Be", "Be", "Be", "Be", "Be", "Be", "Be", "Be", "Be", "Be", "Be", "Be", "Be", "Be", "Be", "Be", "Be", "Be", "Be", "Be", "Be", "Be"], "positions_angstrom": [[-2.977, -12.156, 5.5], [-2.977, -9.118, 5.5], [-2.977, -6.079, 5.5], [-2.977, -3.041, 5.5], [-2.977, -0.003, 5.5], [-2.367, -10.637, 6.459], [-2.367, -7.598, 6.459], [-2.367, -4.56, 6.459], [-2.367, -1.522, 6.459], [-2.367, -13.675, 6.459], [-1.298, -12.155, 7.314], [-1.298, -9.117, 7.314], [-1.298, -6.078, 7.314], [-1.298, -3.04, 7.314], [-1.298, -0.002, 7.314], [-3.661, -10.635, 7.907], [-3.661, -7.597, 7.907], [-3.661, -4.559, 7.907], [-3.661, -1.52, 7.907], [-3.661, -13.673, 7.907], [-4.603, -12.154, 8.783], [-4.603, -9.115, 8.783], [-4.603, -6.077, 8.783], [-4.603, -3.039, 8.783], [-4.603, -0.001, 8.783], [-0.908, -10.634, 9.692], [-0.908, -7.596, 9.692], [-0.908, -4.557, 9.692], [-0.908, -1.519, 9.692], [-0.908, -13.672, 9.692], [-3.224, -12.155, 10.213], [-3.224, -9.117, 10.212], [-3.225, -6.079, 10.212], [-3.225, -3.041, 10.212], [-3.225, -0.002, 10.213], [-2.292, -10.637, 11.106], [-2.292, -7.599, 11.106], [-2.294, -4.561, 11.105], [-2.294, -1.522, 11.105], [-2.292, -13.675, 11.106], [-1.331, -12.156, 11.954], [-1.331, -9.119, 11.954], [-1.332, -6.08, 11.952], [-1.333, -3.042, 11.952], [-1.332, -0.005, 11.953], [-3.574, -10.639, 12.595], [-3.572, -7.6, 12.597], [-3.574, -4.562, 12.597], [-3.575, -1.525, 12.597], [-3.572, -13.678, 12.598], [-0.054, -12.16, 13.422], [-0.054, -9.121, 13.422], [-0.057, -6.083, 13.421], [-0.058, -3.046, 13.419], [-0.057, -0.008, 13.423], [-0.72, -10.641, 14.347], [-0.731, -7.601, 14.341], [-0.734, -4.565, 14.34], [-0.729, -1.528, 14.345], [-0.733, -13.679, 14.341], [-2.456, -3.123, 17.34], [-1.299, -16.414, 17.311], [-2.454, -6.92, 17.336], [-1.298, -5.022, 17.315], [-0.14, -3.122, 17.354], [-3.595, -16.416, 17.337], [-2.454, -10.721, 17.33], [-1.3, -8.82, 17.343], [-0.14, -6.92, 17.333], [-3.596, -5.028, 17.338], [-2.454, -14.52, 17.337], [-1.3, -12.615, 17.34], [-0.142, -10.72, 17.313], [-3.595, -8.824, 17.351], [-0.141, -14.517, 17.339], [-3.595, -12.617, 17.351], [-2.449, -4.446, 19.184], [-1.299, -2.548, 19.186], [-2.45, -8.244, 19.191], [-1.298, -6.346, 19.186], [-0.144, -4.448, 19.182], [-3.597, -2.546, 19.196], [-2.45, -12.041, 19.195], [-1.298, -10.145, 19.181], [-0.144, -8.244, 19.188], [-3.598, -6.344, 19.196], [-2.449, -15.839, 19.189], [-1.298, -13.941, 19.182], [-0.144, -12.042, 19.191], [-3.598, -10.143, 19.189], [-0.144, -15.841, 19.186], [-3.598, -13.94, 19.19], [-2.448, -3.126, 21.017], [-1.297, -16.418, 21.017], [-2.448, -6.924, 21.017], [-1.297, -5.025, 21.017], [-0.146, -3.126, 21.017], [-3.599, -16.418, 21.017], [-2.448, -10.722, 21.017], [-1.297, -8.823, 21.017], [-0.146, -6.924, 21.017], [-3.599, -5.025, 21.017], [-2.448, -14.519, 21.017], [-1.297, -12.62, 21.017], [-0.146, -10.722, 21.017], [-3.599, -8.823, 21.017], [-0.146, -14.519, 21.017], [-3.599, -12.62, 21.017], [-2.448, -4.392, 22.802], [-1.297, -2.493, 22.802], [-2.448, -8.19, 22.802], [-1.297, -6.291, 22.802], [-0.146, -4.392, 22.802], [-3.599, -2.493, 22.802], [-2.448, -11.987, 22.802], [-1.297, -10.088, 22.802], [-0.146, -8.19, 22.802], [-3.599, -6.291, 22.802], [-2.448, -15.785, 22.802], [-1.297, -13.886, 22.802], [-0.146, -11.987, 22.802], [-3.599, -10.088, 22.802], [-0.146, -15.785, 22.802], [-3.599, -13.886, 22.802]]}, "run_times": ["search of a film's placings with PET-MAD (124 atoms): 91 s on 16 vCPUs (AMD EPYC).", "r²SCAN+rVV10 relaxation of a slab, 5 runs (60 to 124 atoms): 37 to 240 s each on 16 vCPUs (AMD EPYC, Intel Xeon).", "r²SCAN+rVV10 levels of a slab (124 atoms): 59 s on 16 vCPUs (AMD EPYC)."]}